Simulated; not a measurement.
{"film": "amorphous In–Ga–Zn oxide (In:Ga:Zn = 2:1:2)", "defect": "an oxygen vacancy", "series": "Oxygen vacancies in amorphous In–Ga–Zn oxide (In:Ga:Zn = 2:1:2), from site to site", "method": "Plane-wave PAW DFT in our DFT code, at the one k-point (¼, ¼, ¼) and at the film's own fixed lattice. r²SCAN found the structures, with the middle of a smooth cutoff at 330 eV in the searches and then at 540 eV. HSE06, DD-PBE0 and HISS are single points at those structures, at 510 eV. DD-PBE0 has 1/ε∞ = 0.265 of exact exchange, by the film's calculated ε∞, and HISS is a double range-separated hybrid. An even number of electrons was relaxed without spin, and then tested for a lower magnetic state in r²SCAN, but in the hybrids only at saddles with a narrow gap. \"HSE06, relaxed\" is no single point, but has each structure converged again in HSE06. At each charge DFT relaxed starting structures about the site, and for a full shell that stayed there a learned potential proposed more. The lowest form at the site was taken, which needn't be the lowest in the cell. Where hops were searched, it then settled, step by step, into any lower minimum that it reaches with its electrons kept, either over less than 0.2 eV or, if that minimum is no hop away, by a way no higher than its lowest hop. Values are for the settled form unless they say otherwise. A vacancy lies at that O site of the perfect film which is left over when all O are matched to those by the least movement, so it can move while trapped electrons stay on some of the same metals. An ionised one often settles at another site, and its main level then includes that move. Annealing, which wasn't done, would let an ionised one find lower sites and the glass close up further about it, and so raise its levels. A formation energy has the Fermi level at the conduction edge, counts O from ½O₂ and H from ½H₂ at rest, and has Kumagai and Oba's correction for a charge's images. A level (q/q′) is the Fermi level at which those charges tie. Levels are counted from the same method's conduction edge in the perfect cell, with its atoms at rest, so a negative one is in the gap and a positive one in the band. That edge is at Γ, from a 2×2×2 mesh. Electrons that spread over more than a quarter of the atoms are the band's, and give no value. Atoms' shares and charges, lengths and harmonic wavenumbers are r²SCAN's. A free energy adds the ideal gas and three modes for each atom that comes or goes, and no other change in the film's vibrations or edges. To see whether the glass itself had relaxed, each full shell's form was undone, with any missing O put back in the best of up to 25 holes. A form one hop away wasn't, and may include such a gain. It's the end of one of the lowest few hops, and others may end lower. In, Ga and Zn count as bonded to O within 2.65, 2.35 and 2.5 Å, and to H within 2.45, 2.2 and 2.25. A bond to O is broken or made if it passes that by 0.15 Å on both sides. Coordinates are in Å from the O, the vacant site, the H or the middle of two H.", "film's_making": "The film is modelled by 7 cubic, periodic and stoichiometric cells of 161 atoms, with no surface and no hydrogen of their own. A learned potential cooled each from a melt, at 10 K/ps from 1,900 to 700 K, at no pressure. 1 more of this film's cells was dropped for beginning to crystallise. r²SCAN relaxed the cells to zero pressure, though a cube keeps a shear stress of about 1 GPa, and aged them: it put a vacancy (neutral, and +2) or a proton at each O, or a hydride beside each metal atom, relaxed, undid that and relaxed again, and kept any form that was over 0.04 eV lower with no O–O or metal–metal bond. A wider search can still find lower ones. A sputtered or ALD film isn't made so, and its structure may differ.", "known_errors": "At 34 sites r²SCAN's search was repeated with twice the effort and another seed. Of their 60 forms, 49 kept their energy within 0.05 eV. Seven came out lower, by up to 0.4 eV (about 30% of r²SCAN's gap), and four higher, by up to 0.75. Forms in five compositions were relaxed again in cells eight times as large, in r²SCAN at the lower cutoff and with no new search. Some bare vacancies then gave their electrons to the band, and fell by 0.4 to 1.5 eV (30% of r²SCAN's gap or more), so the small cell can hold forms that a film wouldn't. They were all three neutral ones whose filled level lay within 0.3 eV of the conduction edge, three of 13 from there to 0.7, and seven of nine at +1 within 0.6, but none of 13 deeper forms. With electrons kept at the defect, 39 levels moved by 0.05 eV (root mean square; 4% of that gap), and 81 formation energies by 0.06, but 20 others, in which more than five atoms move over 0.5 Å, by 0.18 (15%). At the same structures, 16 r²SCAN levels differed in VASP by 0.04 eV, and 40 formation energies by 0.07 (root mean squares; 3 and 5% of the gap). From each method's conduction edge, 29 levels lay on average 0.57 eV higher in r²SCAN than in the RPA with G₀W₀'s edge, and 0.40 higher in HSE06 (19 and 14% of G₀W₀'s gap). DD-PBE0's and HISS's differed from the RPA's by 2 and 5% of it (root mean squares), though their gaps are 17% wider. Where the ionised vacancy barely stays at its site, how far it settles depends on the search. ", "lab_check": "We found no measured thermodynamic level or formation energy of this defect in an amorphous film, so those and their trends with composition are unchecked. In crystalline ZnO, each method makes the vacancy deep, with no stable +1 charge, as is observed. Its filled level's depth there was 32% (1.0 eV) less than its absorption peak's energy in HSE06, which misses our bar of 0.8 eV, and 9 to 11% less in DD-PBE0 and HISS. With no bar set, 53 neutral vacancies' filled levels in amorphous InGaZnO₄ were compared with the mean optical depths of states in two sorts of transistor, which were put down to vacancies only by comparison with DFT. On average HSE06's were 17 and 31% too shallow, DD-PBE0's 36 and 13% too deep, and HISS's within 15%. HSE06's gap of amorphous InGaZnO₄ is 21% under measured ones, and DD-PBE0's and HISS's are 8 to 9% over.", "cell": {"atoms": "In28 Ga14 Zn28 O91", "side_Å": 12.72, "film's_density_g/cm³": 6.03}, "site": "cell 4, site 157 (InGa2), an O that was chosen at random, apart from its cell's others", "that_O_in_the_perfect_film": {"its_metals_(and_how_many_O_each_has)": "Ga at 1.78 Å (4 O), Ga at 1.91 Å (5 O), In at 2.15 Å (6 O)", "Bader_charge_e": -1.32, "electron's_potential_energy_over_the_mean_at_O_eV": 0.33, "atoms_within_3.5_Å_xyz": "O 0.00 0.00 0.00; Ga 0.51 -0.13 1.70; Ga 0.60 1.20 -1.35; In -1.72 -0.99 -0.81; O -0.82 0.41 -2.34; O 0.51 2.71 -0.11; O 2.33 0.42 -1.50; O -1.20 -2.63 0.47; O -0.95 -0.66 2.72; O 1.53 -1.63 2.02; O 1.11 1.34 2.63; O -3.09 0.00 0.64; O -0.89 -2.37 -2.24; Zn 2.63 -1.49 -1.57; Ga 0.20 2.84 1.96; Zn -2.78 2.02 0.38"}, "cell's_gap_eV": {"r²SCAN": 1.25, "HSE06": 2.37, "DD-PBE0": 3.21, "HISS": 3.31, "HSE06, relaxed": 2.43}, "calculated_static_permittivity_in_the_correction": 13.2, "charges": [{"charge": "+2", "starting_structures": "28, of which 11 went to another place or bonding", "has_settled_at_another_O_site": {"its_metals_(and_how_many_O_each_has)": "Ga at 1.90 Å (5 O), Zn at 1.93 Å (4 O), In at 2.28 Å (6 O), In at 2.37 Å (6 O)", "Bader_charge_e": -1.3, "electron's_potential_energy_over_the_mean_at_O_eV": 0.17}, "from_the_chosen_site_Å": 2.81, "film's_change": {"furthest_move": "O by 1.57 Å", "move_over_0.5_Å": "8 O, 1 Zn and 1 In", "bonds_broken": "4 In–O, 1 Ga–O and 2 Zn–O", "bonds_made": "2 In–O, 2 Ga–O and 2 Zn–O"}, "atoms_within_3.5_Å_xyz": "O -1.01 -0.49 1.15; Zn 0.12 -1.90 -0.10; Ga -1.75 0.91 0.19; O 2.04 0.48 -1.03; O -0.66 -1.12 -1.94; In 1.98 0.30 1.23; O 0.98 2.10 0.75; In 0.48 1.28 -2.21; O -1.32 1.82 -1.38; O 1.53 -1.73 1.31; O -3.19 -0.06 -0.50; O 1.86 -2.26 -1.48; Ga -1.47 -0.63 2.94; O -2.03 2.23 1.49", "formation_energy_eV": {"r²SCAN": 1.94, "HSE06": 2.01, "DD-PBE0": 2.74, "HISS": 2.95, "HSE06, relaxed": 2.11}, "of_which_the_images'_correction_in_r²SCAN_eV": 0.35, "a_lower_form_one_hop_away": {"hop": "the vacancy moves", "barrier_in_r²SCAN_eV": 0.81, "formation_energy_eV": {"r²SCAN": 1.85, "HSE06": 1.85, "DD-PBE0": 2.59, "HISS": 2.8, "HSE06, relaxed": 1.98}}, "formation_energy_at_the_chosen_site,_before_it_settles_eV": {"r²SCAN": 2.64, "HSE06": 2.81, "DD-PBE0": 3.57, "HISS": 3.96, "HSE06, relaxed": 2.92}}, {"charge": "+1", "starting_structures": "5, of which 4 gave electrons to the conduction band", "trapped_electrons": {"of_the_highest_filled_level": "Ga with 3 O has 37% (and gains 0.55 e)"}, "film's_change": {"furthest_move": "Zn by 0.66 Å", "move_over_0.5_Å": "1 Zn", "bonds_broken": "2 Zn–O", "bonds_made": "1 In–O"}, "trapped_electrons'_Kohn–Sham_level_eV": {"r²SCAN": -0.48, "HSE06": -0.98, "DD-PBE0": -1.75, "HISS": -1.59}, "formation_energy_eV": {"r²SCAN": 3.5, "HSE06": 3.51, "DD-PBE0": 3.9, "HISS": 4.2}, "of_which_the_images'_correction_in_r²SCAN_eV": 0.11}, {"charge": "0", "starting_structures": "28, of which 6 gave electrons to the conduction band", "trapped_electrons": {"of_the_highest_filled_level": "Ga with 3 O has 25% (and gains 0.76 e), In with 5 O has 12% (and gains 0.37 e)", "closest_of_those_metals": "Ga–In at 2.73 Å, against 3.46 in the perfect film"}, "film's_change": {"furthest_move": "O by 0.73 Å", "move_over_0.5_Å": "2 O and 1 Ga", "bonds_broken": "2 In–O and 2 Zn–O", "bonds_made": "1 Ga–O"}, "atoms_within_3.5_Å_xyz": "Ga 0.23 -0.20 1.21; In -1.55 -0.90 -0.74; Ga 0.74 1.34 -1.48; O 2.10 0.23 -0.95; O -0.70 0.48 -2.28; O 1.34 -1.66 1.62; O 0.46 2.67 -0.14; O 0.86 1.09 2.45; O -1.02 -0.86 2.57; O -1.27 -2.72 0.38; O -0.66 -2.25 -2.20; Ga 0.17 2.72 1.94; O -3.30 -0.04 0.68; Zn 2.64 -1.56 -1.47", "trapped_electrons'_Kohn–Sham_level_eV": {"r²SCAN": -0.29, "HSE06": -0.81, "DD-PBE0": -1.56, "HISS": -1.3, "HSE06, relaxed": -1.01}, "formation_energy_eV": {"r²SCAN": 3.49, "HSE06": 3.19, "DD-PBE0": 3.24, "HISS": 3.62, "HSE06, relaxed": 3.21}, "a_lower_form_one_hop_away": {"hop": "the vacancy moves", "barrier_in_r²SCAN_eV": 1.87, "formation_energy_eV": {"r²SCAN": 3.44, "HSE06": 3.27, "DD-PBE0": 3.3, "HISS": 3.67, "HSE06, relaxed": 3.29}}}], "level_(+2/0)_from_the_conduction_edge_eV": {"r²SCAN": 0.77, "HSE06": 0.59, "DD-PBE0": 0.25, "HISS": 0.34, "HSE06, relaxed": 0.55}, "that_level_with_the_lower_forms_one_hop_away_eV": {"r²SCAN": 0.8, "HSE06": 0.71, "DD-PBE0": 0.36, "HISS": 0.43, "HSE06, relaxed": 0.66}, "stable_charge_at_the_conduction_edge,_before_any_hop": {"r²SCAN": "+2", "HSE06": "+2", "DD-PBE0": "+2", "HISS": "+2", "HSE06, relaxed": "+2"}, "those_methods_agree_on_it": true, "levels_with_every_charge_at_the_chosen_site_eV": {"(+2/0)": {"r²SCAN": 0.43, "HSE06": 0.19, "DD-PBE0": -0.17, "HISS": -0.17, "HSE06, relaxed": 0.14}, "(+2/+1)": {"r²SCAN": 0.86, "HSE06": 0.7, "DD-PBE0": 0.33, "HISS": 0.24}, "(+1/0)": {"r²SCAN": -0.01, "HSE06": -0.32, "DD-PBE0": -0.66, "HISS": -0.58}}, "correlation_energy_U_there,_the_second_electron's_level_less_the_first's_eV": {"r²SCAN": -0.86, "HSE06": -1.02, "DD-PBE0": -0.99, "HISS": -0.82}, "notes": ["At charge +2, it settled further once its search was pooled with another in this cell.", "At charge +2, the film doesn't go back once the defect is undone, but in r²SCAN stays 0.25 eV over where it began.", "At charge +1, in r²SCAN, the highest filled level lies over the conduction edge or within 0.6 eV of it, so in a larger cell the band may take its electrons.", "At charge +1, relaxing in HSE06 led to another structure, with a move of 0.8 Å, so that has no value.", "At charge 0, in r²SCAN, the highest filled level lies over the conduction edge or within 0.3 eV of it, so in a larger cell the band may take its electrons.", "At charge 0, r²SCAN's search found a way under 0.2 eV high on which it gives electrons to the conduction band.", "HSE06's relaxation of the perfect film moved an atom by 0.7 Å, so its formation energies may include a change of the film's own."], "note_on_the_runs": "A run of rough relaxations has up to four, with the time of all and the steps of the longest.", "run_times": ["rough r²SCAN relaxations of a search, in our DFT code, 35 runs (160 to 161 atoms): 39 to 624 s each on 8 vCPUs (AMD EPYC, Intel Xeon).", "relaxations with a learned potential, and not DFT, 2 runs (160 atoms): 5 to 7 s each on one shared H100.", "rough r²SCAN relaxations of a search, in our DFT code, 9 runs (160 to 161 atoms): 171 to 1,327 s each on 4 vCPUs (AMD EPYC, AMD EPYC 9755, Intel Xeon).", "r²SCAN relaxation and single point, in our DFT code, 6 runs (160 to 161 atoms): 195 to 773 s each on 8 vCPUs (AMD EPYC, AMD EPYC 9755, Intel Xeon).", "single points in HSE06, DD-PBE0, HISS, with the search for lower states, in our DFT code, 2 runs (160 atoms): 41 to 119 s each on one H100.", "HSE06 relaxation and single point, in our DFT code, 2 runs (160 atoms): 27 to 55 s each on one H100.", "single points in HSE06, DD-PBE0, HISS, with the search for lower states, in our DFT code, 3 runs (160 to 161 atoms): 37 to 55 s each on one H200.", "HSE06 relaxation and single point, in our DFT code, 3 runs (160 to 161 atoms): 22 to 32 s each on one H200.", "the molecule O₂ in each method, in our DFT code (2 atoms): 48 s on one H200.", "r²SCAN force constants by finite differences, in our DFT code (161 atoms): 290 s on 8 vCPUs (AMD EPYC).", "r²SCAN relaxation and single point, in our DFT code (161 atoms): 18 s on one H200.", "single points in r²SCAN, HSE06, DD-PBE0, HISS, with the search for lower states, in our DFT code (161 atoms): 116 s on one H200.", "single points in HSE06, with the search for lower states, in our DFT code (161 atoms): 42 s on one H200."]}